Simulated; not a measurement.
{"formula": "Na4AgBr5", "space_group": "Immm", "property": "band gap under pressure", "method": {"name": "r²SCAN+rVV10, from cells of slightly less and more volume with the shape and atoms relaxed, at 0 K", "program": "dft", "known_error": "In our tests of r²SCAN on nine mostly stiff crystals without moments, the gap's dE/d ln V was on average 1.0 eV from the measured one and its dE/dP 7 meV per GPa, though a soft crystal's error per GPa can be many times that."}, "notes": ["The remaining notes are on the crystal's structure and ground state.", "r²SCAN+rVV10 puts Cu's and Ag's filled d levels too high, so such a compound's gap is typically 1 to 2 eV too narrow, and can close."], "values": {"gap_slope_with_pressure_meV_per_GPa": 39.5, "gap_slope_with_log_volume_eV": -1.11, "least_direct_gap_slope_with_log_volume_eV": -2.19, "hydrostatic_bulk_modulus_GPa": 28.1}, "structure": {"cell": {"a": 4.154, "b": 5.861, "c": 20.671}, "sites": [["Na", "4i", 0, 0, 0.199], ["Na", "4i", 0, 0, 0.4012], ["Ag", "2a", 0, 0, 0], ["Br", "2d", 0.5, 0, 0.5], ["Br", "4j", 0.5, 0, 0.0972], ["Br", "4j", 0.5, 0, 0.3]], "relaxed_in": "r²SCAN+rVV10", "starting_structure": "a calculated one, made by putting other elements into a structure from the Materials Project or the Crystallography Open Database and relaxing it with the learned potential PET-OMat"}, "ground_state": {"method": "r²SCAN+rVV10", "program": "dft", "energy_above_hull_meV_per_atom": 6, "band_gap_eV": 2.99, "magnetic_order": "none"}, "notes_on_the_results": {"notes": ["With 2% less and more volume (steps of 0.02 in ln V), and the shape and atoms relaxed, the pressure changes by +0.59 and −0.53 GPa, which is a bulk modulus of 28.1 GPa. Each 1% of volume changes a by 0.32%, b by 0.34% and c by 0.34%.", "The r²SCAN+rVV10 gap changes by +22 meV when squeezed and by −22 meV when stretched, so dE/d ln V is −1.11 eV and dE/dP is 39.5 meV per GPa.", "The least direct gap changes by +45 meV when squeezed and by −42 meV when stretched, so its dE/d ln V is −2.19 eV and its dE/dP is 77.9 meV per GPa."]}, "run_times": {"this_property": ["r²SCAN+rVV10 relaxation in a fixed cell, 6 runs (10 atoms, 160 k-points): from 7 s to 14 s (both of those: 2 steps) on 16 vCPUs (Intel Xeon), summing to 62 s.", "r²SCAN+rVV10 single point with band energies, 3 runs (10 atoms, 40 k-points, bands at 40 k-points): 16 s each on 4 vCPUs (Intel Xeon), summing to 48 s.", "Together these used 20 vCPU-minutes."]}}